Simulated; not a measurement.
{"formula": "PtAgIn4", "space_group": "P4/mmm", "property": "electric field gradients and quadrupole couplings", "method": {"name": "r²SCAN", "program": "dft", "known_error": "These runs use's own PAW data, which differ from the ground state's."}, "notes": ["The gradients are for atoms at rest. Vzz is the tensor's principal value of largest size. A coupling is the size of eQVzz/h, for the isotope's tabulated quadrupole moment Q (Stone, IAEA, INDC(NDS)-0833, 2021).", "Spin–orbit coupling is left out, which can move the gradients at and beside Pt and In. In our tests it moved some heavy elements' by next to nothing, and Bi's in Bi₂Se₃ by over half.", "We haven't compared a gradient at Pt with measurement, so the known error doesn't cover it."], "caution": "Some of these results are doubtful; see the notes after them.", "structure": {"cell": {"a": 4.592, "c": 6.5}, "sites": [["Pt", "1a", 0, 0, 0], ["Ag", "1d", 0.5, 0.5, 0.5], ["In", "4i", 0, 0.5, 0.2418]], "relaxed_in": "r²SCAN", "starting_structure": "a calculated one from the Alexandria database"}, "values": {"sites": {"Pt": {"Vzz_1e21_V_per_m2": 3.09, "asymmetry": 0.0, "Vzz_axis": "along c"}, "Ag": {"Vzz_1e21_V_per_m2": -0.67, "asymmetry": 0.0}, "In": {"Vzz_1e21_V_per_m2": -5.06, "asymmetry": 0.96, "isotope": "115In", "quadrupole_coupling_size_MHz": 94.5, "highest_NQR_line_MHz": 14.5}}}, "ground_state": {"method": "r²SCAN", "program": "dft", "energy_above_hull_meV_per_atom": 9, "magnetic_order": "none"}, "notes_on_the_results": {"notes": ["By Löwdin's projections in the DFT code, Pt's d orbitals hold 9.11 electrons, and dxy + dx²−y² − (dxz + dyz)/2 − dz² is 0.00, with z along the axis of Vzz. These counts move charge from anions to cations, so they compare only between sites with like neighbours, and to about 0.03 electron. A positive imbalance makes Vzz more positive, but uneven p orbitals, which aren't counted, often outweigh it.", "The gradient at Pt is what is left of large parts that cancel.", "At Ag and In, a coarser mesh of k-points may change the gradient by up to a quarter, or by 0.04 × 10²¹ V/m² where it is small.", "Where the asymmetry is near 1, Vzz's sign and axis say little."]}, "run_times": {"this_property": ["r²SCAN single point with electric field gradients (6 atoms, 2,916 k-points): 48 s on 4 vCPUs (Intel Xeon).", "r²SCAN single point with electric field gradients on a coarser k-mesh as a check (6 atoms, 1,372 k-points): 32 s on 4 vCPUs (Intel Xeon).", "r²SCAN single point (6 atoms, 640 k-points): 15 s on 4 vCPUs (AMD EPYC).", "Together these used 6.3 vCPU-minutes."]}}